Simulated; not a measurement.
{"material": "amorphous SiO₂/largely crystalline HfO₂ with an oxide layer of 50% Sn and 50% Te", "family": "dipole layers between amorphous silica and largely crystalline hafnia", "design": {"dopant": "Sn", "codopant": "Te", "share": 50}, "added_cations_1e14_per_cm2": {"Sn": 3.63, "Te": 3.63}, "method": "Learned potentials made this structure. NEP89 quenched the two films, and PET-MAD relaxed them, and then, with every mass set to 25 u, melted the middle of the stack at 5000 K, held it at 3200 K for 4.5 ps, cooled it to 1400 K in 9 ps and then to 100 K, and relaxed it. r²SCAN at 500 eV (PAW, Γ point, dipole correction) then relaxed it for up to 12 steps, towards 0.12 eV/Å. Atoms tagged 0 stayed where the potentials put them, and those tagged 2 moved as one body. The undoped stacks' and crystalline oxides' values were calculated beforehand in the DFT code, with the same PAW files. A threshold shift is the vacuum step of a blank, which is the same stack with a layer of HfO₂, less this stack's.", "check_against_measurements": "This method missed its check: for six elements, differences between mean shifts were 0.32 V off, where 0.25 was allowed and predicting no change gives 0.44. That supports a large change's direction, and not its size. The other quantities are unchecked. No measured shift was compared for Sn. No measured shift was compared for Te.", "limits": "There is no silicon channel, gate metal or fixed charge, and the layer was put at the interface by hand. The potentials have no explicit long-range electrostatics. PET-MAD's energies favour large dipoles more than r²SCAN's do, so it probably exaggerates differences between layers. The slab's free faces can set its gap. The melt's height is fixed by an assumed volume for each oxide, which the added thickness mostly repeats.", "note": "This is one small glass. Its step scatters from glass to glass by 0.6 to 1.2 V, depending on the layer, so only the mean of many is a prediction. A state's shares are as the DFT code divides it among the atoms, and another division would give other shares.", "zero_of_the_shifts": "The blank only adds HfO₂ to HfO₂, which should shift nothing, yet its vacuum step lies 0.26 ± 0.05 V from that of the stack with no layer, for an unknown cause. So the zero of these shifts is unsure by about that much, and those from the blank were mostly more negative than the measured ones.", "threshold_shift_of_all_cells_V": {"mean": -0.39, "standard_error": 0.078, "cells": 126, "mean_from_the_stack_with_no_layer": -0.134}, "r2SCAN": {"vacuum_step_hafnia_less_silica_eV": 0.097, "slab_gap_eV": 3.058, "highest_filled_state_shares": {"Si": 0.01, "O": 0.83, "Hf": 0.02, "Te": 0.13, "Sn": 0.0}, "lowest_empty_state_shares": {"Si": 0.03, "O": 0.47, "Hf": 0.01, "Te": 0.42, "Sn": 0.08}, "threshold_shift_V": -0.493, "largest_force_left_eV_per_angstrom": 0.768, "dopants": {"Sn": {"effective_coordination_number": 5.28, "oxygen_bond_angstrom": 2.038, "share_of_its_oxygens_on_Si": 0.39, "share_of_its_oxygens_on_Hf": 0.67}, "Te": {"effective_coordination_number": 3.07, "oxygen_bond_angstrom": 1.91, "share_of_its_oxygens_on_Si": 0.5, "share_of_its_oxygens_on_Hf": 0.58}}, "Si_O_Si_bridges": 37, "oxygens_on_one_Si": 23, "O_O_bonds": 0}, "structure_from_the_learned_potentials": {"cell_angstrom": [10.5, 10.5, 31.0], "elements": "Si O O Si Si Si Si O O Si Si O Si O O O O O O Si O O Si O O O O Si O Si O Si O O O O O O Si O O O Si O Si O Si Si O Si O Si Si O O Si O O O O O O O Si O Si O O O O O O O O O O Hf O O O O O O Hf Hf O Hf Hf Hf Hf O Hf O O Hf Hf Hf O O O O O O Hf Hf O O O O O O O Hf O O Hf O O O O O Hf O Hf O O O O O O O Hf O Hf O Hf Hf O O O Hf O Hf Hf O Te O O O O Te O O O O O Sn Sn Sn Te O Sn O O O O Te O", "tags": "111001111100101010001101100110101000101010111000011100101001101101110101111211211211111112111211211121221121112122111221211122121221121121112211111111111111111111111111", "positions_angstrom": [[0.22, 0.776, 17.362], [5.212, 3.745, 15.803], [3.117, 8.184, 11.714], [3.596, 3.694, 6.782], [5.059, 10.08, 8.602], [9.222, 3.635, 12.064], [1.697, 7.436, 11.743], [10.484, 4.482, 11.514], [8.926, 0.943, 14.841], [3.439, 7.778, 15.943], [6.963, 6.134, 8.369], [6.933, 4.547, 8.66], [9.752, 9.381, 11.2], [4.485, 0.013, 5.391], [9.037, 0.758, 17.389], [4.47, 0.942, 7.906], [8.497, 3.291, 15.943], [0.477, 1.61, 8.049], [4.698, 9.013, 7.454], [1.615, 8.083, 7.241], [7.695, 6.533, 12.186], [10.241, 5.91, 9.471], [4.222, 6.594, 6.735], [1.989, 0.436, 12.464], [8.168, 3.464, 10.865], [10.227, 4.294, 7.391], [6.672, 10.283, 8.768], [4.438, 9.113, 11.497], [4.232, 4.516, 10.746], [5.058, 1.201, 6.388], [9.585, 9.902, 12.738], [3.952, 9.093, 5.99], [10.06, 10.454, 9.953], [4.401, 7.62, 5.454], [2.312, 8.982, 6.031], [0.42, 6.954, 7.168], [4.06, 6.306, 15.896], [8.428, 6.353, 7.667], [4.304, 3.155, 9.796], [5.656, 6.439, 7.477], [1.835, 7.612, 15.709], [4.059, 3.789, 8.329], [5.144, 2.706, 14.582], [3.32, 2.002, 10.334], [7.235, 3.246, 9.571], [4.502, 2.638, 5.938], [7.608, 0.792, 7.869], [0.862, 3.185, 7.866], [8.03, 2.126, 8.741], [7.163, 7.632, 11.135], [4.661, 2.099, 17.82], [0.815, 5.022, 10.264], [9.959, 5.845, 7.907], [2.048, 3.235, 6.766], [0.483, 8.31, 11.145], [10.395, 0.1, 8.302], [6.852, 6.952, 9.715], [1.39, 3.783, 9.292], [3.802, 5.15, 6.133], [4.362, 9.682, 9.972], [4.636, 10.27, 12.559], [8.996, 0.065, 7.44], [1.368, 6.822, 13.18], [7.841, 5.819, 13.625], [0.916, 9.347, 8.041], [8.703, 9.97, 14.148], [5.81, 2.609, 9.976], [5.732, 8.143, 11.636], [6.688, 1.162, 6.553], [1.94, 6.054, 10.811], [2.917, 7.122, 7.649], [6.481, 1.799, 14.546], [9.297, 9.969, 20.811], [2.655, 3.672, 18.535], [6.654, 4.164, 20.621], [6.792, 0.314, 25.609], [7.505, 1.674, 16.409], [0.236, 1.014, 19.054], [8.722, 6.091, 23.968], [3.818, 5.498, 20.806], [6.092, 0.044, 16.519], [9.986, 4.05, 23.227], [6.482, 7.693, 16.841], [7.94, 4.581, 18.724], [1.01, 8.034, 17.67], [6.21, 6.195, 22.672], [5.337, 10.392, 14.393], [5.867, 6.04, 20.684], [0.273, 2.438, 22.257], [5.32, 5.891, 24.478], [9.251, 7.685, 21.838], [5.646, 2.335, 22.602], [4.382, 10.202, 19.251], [3.632, 9.482, 24.436], [5.711, 10.083, 20.812], [10.431, 5.99, 22.611], [7.659, 7.669, 23.262], [4.196, 2.848, 21.189], [6.531, 5.826, 14.514], [1.941, 6.398, 18.609], [6.704, 4.892, 25.452], [10.354, 6.618, 16.695], [0.424, 7.592, 23.732], [5.552, 9.933, 24.418], [5.42, 9.166, 17.756], [6.793, 8.424, 21.514], [7.466, 2.757, 23.519], [0.381, 6.057, 20.687], [7.826, 5.618, 17.058], [3.184, 7.91, 21.92], [2.044, 2.554, 23.353], [2.316, 3.396, 12.546], [2.796, 0.626, 23.181], [6.118, 7.961, 24.588], [6.928, 9.502, 19.169], [2.436, 0.215, 19.841], [0.64, 1.97, 16.331], [6.438, 0.346, 22.801], [4.678, 4.178, 23.455], [1.429, 3.61, 21.027], [3.566, 6.622, 24.98], [2.994, 4.173, 22.298], [9.839, 4.146, 18.684], [3.097, 7.313, 20.037], [8.601, 9.348, 23.88], [9.945, 0.882, 23.324], [3.853, 0.073, 21.586], [8.957, 2.478, 25.558], [9.417, 8.186, 18.32], [1.893, 5.717, 22.946], [4.512, 1.368, 24.005], [5.336, 3.053, 19.415], [9.012, 6.52, 14.515], [8.234, 1.006, 24.439], [5.633, 4.919, 18.448], [10.233, 9.428, 22.69], [8.358, 4.133, 24.653], [9.265, 2.395, 20.922], [1.38, 0.772, 21.485], [7.709, 6.374, 19.815], [2.516, 7.75, 23.736], [1.511, 9.681, 23.484], [1.05, 4.713, 19.371], [5.814, 5.565, 16.402], [9.167, 8.937, 15.322], [8.842, 1.073, 19.659], [7.196, 2.693, 18.301], [9.947, 2.389, 12.806], [4.28, 8.856, 15.116], [2.314, 1.026, 17.968], [2.991, 2.543, 17.029], [0.731, 9.824, 16.968], [6.221, 1.515, 20.637], [1.736, 8.898, 19.583], [8.328, 8.703, 10.839], [7.141, 9.708, 13.856], [0.51, 6.231, 14.833], [10.012, 2.752, 14.832], [8.371, 8.254, 20.026], [3.675, 4.685, 12.53], [0.778, 4.308, 14.796], [8.5, 7.477, 16.492], [4.996, 7.591, 19.604], [4.039, 1.552, 14.798], [5.027, 3.508, 13.145], [3.447, 8.376, 17.483], [1.658, 1.829, 11.415], [8.441, 4.344, 13.283]]}, "structure_after_r2SCAN": {"cell_angstrom": [10.5, 10.5, 31.0], "elements": "Si O O Si Si Si Si O O Si Si O Si O O O O O O Si O O Si O O O O Si O Si O Si O O O O O O Si O O O Si O Si O Si Si O Si O Si Si O O Si O O O O O O O Si O Si O O O O O O O O O O Hf O O O O O O Hf Hf O Hf Hf Hf Hf O Hf O O Hf Hf Hf O O O O O O Hf Hf O O O O O O O Hf O O Hf O O O O O Hf O Hf O O O O O O O Hf O Hf O Hf Hf O O O Hf O Hf Hf O Te O O O O Te O O O O O Sn Sn Sn Te O Sn O O O O Te O", "tags": "111001111100101010001101100110101000101010111000011100101001101101110101111211211211111112111211211121221121112122111221211122121221121121112211111111111111111111111111", "positions_angstrom": [[0.743, 0.874, 17.283], [5.784, 3.634, 15.926], [3.294, 8.095, 11.7], [3.596, 3.694, 6.782], [5.059, 10.08, 8.602], [9.348, 3.65, 12.01], [1.822, 7.459, 11.649], [10.682, 4.467, 11.547], [9.247, 0.924, 14.787], [3.749, 7.742, 16.01], [6.963, 6.134, 8.369], [6.933, 4.547, 8.66], [9.894, 9.352, 11.149], [4.485, 0.013, 5.391], [9.522, 1.033, 17.331], [4.47, 0.942, 7.906], [8.855, 3.377, 15.754], [0.477, 1.61, 8.049], [4.698, 9.013, 7.454], [1.615, 8.083, 7.241], [7.85, 6.615, 12.201], [10.216, 5.876, 9.479], [4.222, 6.594, 6.735], [2.018, -0.013, 11.847], [8.316, 3.522, 10.784], [10.227, 4.294, 7.391], [6.672, 10.283, 8.768], [4.532, 9.132, 11.522], [3.981, 4.311, 10.916], [5.058, 1.201, 6.388], [9.794, 9.847, 12.692], [3.952, 9.093, 5.99], [10.109, 10.492, 9.94], [4.401, 7.62, 5.454], [2.312, 8.982, 6.031], [0.42, 6.954, 7.168], [4.344, 6.257, 15.938], [8.428, 6.353, 7.667], [4.29, 3.125, 9.795], [5.656, 6.439, 7.477], [2.158, 7.615, 15.682], [4.059, 3.789, 8.329], [5.507, 2.718, 14.621], [3.338, 1.869, 10.151], [7.271, 3.269, 9.579], [4.502, 2.638, 5.938], [7.608, 0.792, 7.869], [0.862, 3.185, 7.866], [8.03, 2.126, 8.741], [7.283, 7.664, 11.118], [4.626, 2.274, 18.031], [0.87, 5.059, 10.232], [9.959, 5.845, 7.907], [2.048, 3.235, 6.766], [0.619, 8.299, 10.974], [10.395, 0.1, 8.302], [6.891, 6.932, 9.734], [1.39, 3.783, 9.292], [3.802, 5.15, 6.133], [4.406, 9.71, 9.998], [4.702, 10.253, 12.647], [8.996, 0.065, 7.44], [1.415, 6.939, 13.098], [8.049, 5.863, 13.615], [0.916, 9.347, 8.041], [8.96, 9.954, 14.121], [5.832, 2.692, 10.049], [5.894, 8.258, 11.626], [6.688, 1.162, 6.553], [2.002, 6.095, 10.704], [2.917, 7.122, 7.649], [6.82, 1.814, 14.383], [9.668, 10.039, 20.729], [2.432, 3.822, 18.107], [7.013, 4.239, 20.631], [7.075, 0.425, 25.568], [7.896, 1.776, 16.327], [0.649, 1.058, 19.018], [9.005, 6.202, 23.928], [4.079, 5.655, 20.752], [6.438, 0.184, 16.518], [10.269, 4.161, 23.187], [6.786, 7.725, 16.85], [8.245, 4.665, 18.784], [1.288, 8.105, 17.646], [6.483, 6.319, 22.614], [5.628, 10.407, 14.392], [6.133, 6.083, 20.642], [0.571, 2.552, 22.234], [5.603, 6.002, 24.438], [9.524, 7.815, 21.825], [5.936, 2.445, 22.583], [4.663, 10.277, 19.169], [3.916, 9.593, 24.396], [5.993, 10.164, 20.773], [10.681, 6.089, 22.617], [7.942, 7.78, 23.222], [4.541, 2.978, 21.129], [6.774, 5.88, 14.552], [2.116, 6.539, 18.752], [6.988, 5.003, 25.412], [10.655, 6.646, 16.664], [0.708, 7.702, 23.692], [5.835, 10.044, 24.378], [5.731, 9.245, 17.7], [7.11, 8.586, 21.494], [7.749, 2.868, 23.478], [0.287, 6.016, 20.661], [8.127, 5.628, 17.063], [3.465, 8.029, 21.862], [2.327, 2.665, 23.313], [2.554, 2.632, 12.721], [3.08, 0.736, 23.141], [6.401, 8.072, 24.548], [7.227, 9.581, 19.105], [2.727, 0.392, 19.769], [1.056, 2.008, 16.093], [6.721, 0.457, 22.761], [4.961, 4.288, 23.415], [1.761, 3.698, 20.953], [3.849, 6.733, 24.94], [3.288, 4.301, 22.228], [10.077, 4.128, 18.573], [3.46, 7.505, 19.951], [8.884, 9.459, 23.839], [10.228, 0.993, 23.283], [4.151, 0.216, 21.516], [9.24, 2.589, 25.518], [9.697, 8.227, 18.284], [2.176, 5.828, 22.906], [4.796, 1.479, 23.964], [5.794, 3.024, 19.413], [9.265, 6.491, 14.502], [8.517, 1.117, 24.399], [5.947, 4.976, 18.5], [10.518, 9.53, 22.669], [8.642, 4.244, 24.613], [9.635, 2.466, 20.806], [1.702, 0.906, 21.441], [7.982, 6.484, 19.788], [2.799, 7.86, 23.696], [1.794, 9.792, 23.444], [1.192, 4.814, 19.36], [6.129, 5.564, 16.443], [9.409, 8.917, 15.285], [9.262, 1.125, 19.562], [7.512, 2.763, 18.213], [10.048, 2.362, 12.704], [4.662, 8.879, 15.31], [2.491, 1.065, 17.705], [3.17, 2.672, 16.855], [0.96, 9.843, 16.864], [6.595, 1.558, 20.599], [2.057, 9.079, 19.535], [8.465, 8.699, 10.766], [7.392, 9.708, 13.827], [0.766, 6.282, 14.802], [10.347, 2.766, 14.678], [8.66, 8.344, 20.0], [3.42, 4.319, 12.719], [1.132, 4.362, 14.525], [8.78, 7.48, 16.486], [5.38, 7.703, 19.577], [4.401, 1.565, 14.871], [5.086, 3.654, 13.311], [3.718, 8.307, 17.565], [1.716, 1.603, 11.2], [8.571, 4.38, 13.2]]}, "run_times": ["melt and quench of 2 cells with the learned potential PET-MAD, 64 runs (168 atoms): 2,907 to 5,144 s each on 4 vCPUs (AMD EPYC).", "r²SCAN relaxation, 128 runs (168 atoms): 144 to 926 s each on 16 vCPUs (AMD EPYC, Intel Xeon).", "HSE06 single point, 4 runs (168 atoms): 432 to 620 s each on 16 vCPUs (AMD EPYC)."]}